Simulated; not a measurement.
{"formula": "KAg2BiCl6", "space_group": "R3", "property": "effective masses", "method": {"name": "r²SCAN+rVV10 without spin–orbit coupling or phonons, as the bare bands' conductivity masses, averaged over each edge's carriers at 300 K", "program": "The DFT code and BoltzTraP2 26.3.1", "known_error": "Without spin–orbit coupling, masses in compounds of Tl, Pb, Bi, Po or At can be far off, and in our tests on two lead chalcogenides were about four times the measured ones or more."}, "notes": ["A carrier's mass is the harmonic mean over directions.", "The distance to the next band is the least at one k-point, among the states within 0.1 eV of the edge.", "Spin–orbit coupling on its heavy atoms can change the masses markedly.", "Coordinates of k are in the reciprocal axes of the conventional cell.", "The remaining notes are on the crystal's structure and ground state.", "r²SCAN+rVV10 puts Cu's and Ag's filled d levels too high, so such a compound's gap is typically 1 to 2 eV too narrow, and can close.", "With spin–orbit coupling a gap in r²SCAN+rVV10 is usually too narrow, so it needn't be nearer the real one than the gap without."], "caution": "Some of these results are doubtful; see the notes after them.", "values": {"electron_mass_mₑ": 1.4, "electron_masses_by_direction_mₑ": {"in the ab plane": 0.99, "along c": 23}, "electron_density_of_states_mass_mₑ": 3.1, "effective_density_of_conduction_states_at_300_K_per_cm3": 1.4e+20, "conduction_bottom_at": "near k = (0, 0, 0.17)", "distance_to_the_next_conduction_band_eV": 0.39, "hole_mass_mₑ": 1.7, "hole_masses_by_direction_mₑ": {"in the ab plane": 1.9, "along c": 1.4}, "hole_density_of_states_mass_mₑ": 7.1, "effective_density_of_valence_states_at_300_K_per_cm3": 4.8e+20, "valence_top_at": "zone-boundary point k = (0, 0.5, 1)", "distance_to_the_next_valence_band_eV": 0.0}, "structure": {"cell": {"a": 7.091, "c": 18.785}, "sites": [["K", "3a", 0, 0, 0], ["Ag", "3a", 0, 0, 0.1995], ["Ag", "3a", 0, 0, 0.7204], ["Bi", "3a", 0, 0, 0.5203], ["Cl", "9b", 0.0141, 0.3409, 0.7831], ["Cl", "9b", 0.0788, 0.7273, 0.279]], "relaxed_in": "r²SCAN+rVV10", "starting_structure": "a calculated one from the Alexandria database"}, "ground_state": {"method": "r²SCAN+rVV10", "program": "dft", "energy_above_hull_meV_per_atom": 34, "magnetic_order": "none"}, "notes_on_the_results": {"notes": ["The valence band comes within 0.02 eV of its top at a point near k = (0, 0, 0.17) too.", "HSE06 puts the conduction bottom at zone-boundary point k = (0, 0, 1.5), so the electrons' masses may differ from these."]}, "run_times": {"this_property": ["r²SCAN+rVV10 single point with band energies, 3 runs (10 atoms, 50 k-points): from 6 s (bands at 3 k-points) to 11 s (bands at 40 k-points) on 4 vCPUs (AMD EPYC), summing to 24 s.", "r²SCAN+rVV10 single point with band energies, 4 runs (10 atoms, 50 k-points): from 12 s (bands at 320 k-points) to 35 s (bands at 268 k-points) on 16 vCPUs, summing to 90 s.", "BoltzTraP2, band interpolation and Boltzmann transport (10 atoms, 4 bands, 562 irreducible k-points): 24 s on 4 vCPUs (AMD EPYC).", "Together these used 27 vCPU-minutes."]}}